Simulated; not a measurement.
{"formula": "WO3", "space_group": "P2_12_12_1", "property": "surface energy and band edges", "of": {"face": "(1 0 0)", "termination": "W, with O at 0.42 Å beneath it as cut"}, "method": {"name": "r²SCAN on a slab, with HSE06 for the band edges that are marked so", "program": "dft", "known_error": "In our tests on ten faces, ionisation energies were on average 0.4 eV off in HSE06 and 0.8 in r²SCAN, and up to 1.1 and 1.7 too low (MgO), and seven faces' affinities 0.3 and 0.4 eV off on average, and up to 0.9 and 1.2; the surface energy is untested."}, "notes": ["The band edges are the crystal's own, and leave out the face's states in the gap.", "The cut isn't flat, but goes round some atoms.", "The cut breaks 14.7 W–O (1.82 to 2.18 Å) bonds per nm², for the two new faces together.", "The slab is bare and stoichiometric. A learned potential (PET-OMat) chose its cut and starting positions, from which r²SCAN relaxed it, with its middle held. A reconstruction may have been missed.", "The values leave out spin–orbit coupling.", "The remaining notes are on the crystal's structure and ground state.", "The gap in r²SCAN is typically 20 to 30% too narrow, by our tests."], "caution": "Some of these results are doubtful; see the notes after them.", "values": {"surface_energy_J_per_m2": 0.86, "ionisation_energy_eV": 8.66, "electron_affinity_eV": 6.43, "ionisation_energy_hse06_eV": 9.45, "electron_affinity_hse06_eV": 6.34, "gap_at_face_eV": 2.09, "filled_surface_states_above_valence_top_eV": 0.14, "tensile_surface_stress_averaged_over_directions_N_per_m": 0.9, "outer_atoms_move_out_from_slab_middle_A": {"W": -0.89}}, "measured": ["Measured on WO3 (P21/c): electron affinity 6.4 eV."], "structure": {"cell": {"a": 5.196, "b": 5.287, "c": 7.736}, "sites": [["W", "4a", 0.2348, 0.0028, 0.0361], ["O", "4a", 0.0364, 0.2873, 0.0329], ["O", "4a", 0.0306, 0.2789, 0.467], ["O", "4a", 0.1845, 0.0078, 0.7559]], "relaxed_in": "r²SCAN", "starting_structure": "a calculated one from the Alexandria database", "slab": {"atoms": 48, "thickness_A": 15.6, "surface_cell": {"a": 5.29, "b": 7.74, "gamma": 90.0}}}, "ground_state": {"method": "r²SCAN", "program": "dft", "energy_above_hull_meV_per_atom": 0, "magnetic_order": "none"}, "notes_on_the_results": {"notes": ["Relaxing forms new W–O bonds of 1.84 Å in place of severed ones.", "It moves W atoms by up to 1.9 Å, so the values are of a face that has rearranged, and may no longer end as it was cut.", "The surface energy isn't converged with thickness: a thinner slab gives 1.07 J/m².", "The surface stress isn't converged with thickness: a thinner slab gives 1.4 N/m."]}, "run_times": {"this_property": ["The learned potential PET-OMat, first guess at the structure, which DFT may not use (16 atoms): 14 s on 4 vCPUs (AMD EPYC).", "The learned potential PET-OMat, screening and relaxations of candidate slabs, 3 runs (at most 128 atoms): from 2.9 min (1 face) to 17 min (12 faces) on 16 vCPUs (AMD EPYC), summing to 23 min.", "r²SCAN relaxation in a fixed cell, 6 runs (cell with vacuum): from 20 s (32 atoms, 12 k-points, 8 steps) to 44 s (48 atoms, 16 k-points, 8 steps) on 16 vCPUs (AMD EPYC), summing to 3.2 min.", "r²SCAN single point, 9 runs: from 13 s (16 atoms, 60 k-points) to 41 s (32 atoms, 16 k-points, cell with vacuum) on 4 vCPUs (AMD EPYC), summing to 3.8 min.", "r²SCAN single point, 3 runs (48 atoms, cell with vacuum): from 18 s (16 k-points) to 23 s (12 k-points) on 16 vCPUs (AMD EPYC), summing to 63 s.", "r²SCAN single point with band energies, 3 runs (48 atoms, cell with vacuum): from 45 s to 57 s (both of those: 12 k-points, bands at 22 k-points) on 16 vCPUs (AMD EPYC), summing to 2.6 min.", "r²SCAN single point with band energies, 2 runs (16 atoms, bands at 1 k-point): 10 s (32 k-points) and 12 s (54 k-points) on 4 vCPUs (AMD EPYC).", "HSE06 single point with band energies (16 atoms, 54 k-points, bands at 4 k-points): 21 s on 16 vCPUs (AMD EPYC).", "HSE06 single point, 3 runs (32 atoms, cell with vacuum): from 33 s (9 k-points) to 43 s (6 k-points) on 16 vCPUs (AMD EPYC), summing to 1.9 min.", "Together these used 8.8 vCPU-hours.", "These runs were for 3 cuts of its faces together."]}}